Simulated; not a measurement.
{"formula": "C10H6Br2Cl2CuF2N2", "space_group": "P2_1/c", "property": "magnetic ground state among collinear orders", "method": {"name": "r²SCAN+rVV10", "program": "dft", "known_error": "On insulators without a U in our tests, it told rightly whether a magnet has a net moment or is an antiferromagnet in 124 of 135, missed measured ordered moments by 0.4 μB on average, and gave an order to 9 of 22 that really have none. Its competing phases and elements may have used any of our builds. Put on one zero, their energies agreed within 0.13 meV per atom in nine of ten, but about one magnetic run in fifty ended in another state."}, "notes": ["The moments are spins alone, and a site's is that within a sphere whose radius is about 0.4 of its atom's shortest bond.", "r²SCAN binds monovalent Cu in halides too weakly against divalent Cu and the metal, by 0.3 to 0.5 eV for each Cu atom in our tests against measurement. So it makes the real CuCl, CuBr and CuI unstable, and halides with less Cu too stable.", "Without a U, the gap in r²SCAN+rVV10 of a compound with moments on an open d shell can be several times too narrow."], "caution": "Some of these results are doubtful; see the notes after them.", "structure": {"cell": {"a": 5.886, "b": 11.82, "c": 9.817, "beta": 104.26}, "sites": [["Cu", "2a", 0, 0, 0], ["C", "4e", -0.0021, 0.2285, 0.0956], ["C", "4e", 0.0502, 0.1573, 0.6141], ["C", "4e", 0.2205, 0.1132, 0.5533], ["C", "4e", 0.2617, 0.2014, 0.9597], ["C", "4e", 0.3269, 0.1863, 0.4781], ["N", "4e", 0.0962, 0.1606, 0.0184], ["H", "4e", 0.0395, 0.6055, 0.8242], ["H", "4e", 0.274, 0.0255, 0.5664], ["H", "4e", 0.3477, 0.1436, 0.9025], ["Br", "4e", 0.2153, 0.6586, 0.3151], ["Cl", "4e", 0.3129, 0.5413, 0.6797], ["F", "4e", 0.5015, 0.15, 0.4243]], "relaxed_in": "r²SCAN+rVV10", "starting_structure": "a measured one from the Crystallography Open Database"}, "values": {"magnetic_order": "ferromagnetic", "kind_of_order_is_decided_in_this_method": false, "net_moment_μB_per_formula_unit": 1.0, "magnetisation_T": 0.035, "site_moments_μB": {"Cu": 0.58, "N": 0.05, "Cl": 0.09}, "list_of_orders": [{"order": "parallel spins", "energy_meV_per_magnetic_atom": 0}, {"order": "spins opposed in all of the Cu–Cu pairs at 5.89 Å and all at 7.68 Å", "energy_meV_per_magnetic_atom": 0.2}, {"order": "spins opposed in none of the Cu–Cu pairs at 5.89 Å and half at 7.68 Å", "energy_meV_per_magnetic_atom": 0.2}, {"order": "spins opposed in all of the Cu–Cu pairs at 5.89 Å and half at 7.68 Å", "energy_meV_per_magnetic_atom": 0.4}]}, "ground_state": {"method": "r²SCAN+rVV10", "program": "dft", "energy_above_hull_meV_per_atom": 288}, "notes_on_the_results": {"notes": ["By their coarse meshes of k-points, the list's energies can be several meV off.", "The lowest orders that were compared lie within 1 meV per magnetic atom of each other, so in this method the crystal would order only below about 10 K, if at all, unless other pairs of spins couple more strongly.", "Its cell's c ends 6% shorter than in the measured structure from which it began. The calculation leaves out thermal and zero-point expansion.", "The magnetic order is undecided, since the lowest states are too close to rank with confidence. One of them has opposed spins and no net moment, and the values are for another.", "This is the lowest state found from seven collinear starts. The list's distances and energies, per Cu, are from rougher runs with fewer k-points, on the structure relaxed from parallel spins. With the full k-points, and relaxed only where that promised a gain, the best other state lies 0.2 meV per Cu higher. The list leaves out further states, from +0.5 up."]}}